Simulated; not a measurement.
{"formula": "Cd2OS", "space_group": "Cm", "property": "lattice thermal conductivity", "of": {"temperature_K": 300}, "method": {"name": "the phonons' Boltzmann equation with three-phonon, four-phonon and isotope scattering, and wave-like tunnelling between branches, on forces from r²SCAN", "program": "The DFT code, phono3py 4.13 and FourPhonon 1.3, with our own scripts for the force constants", "known_error": "In our test of r²SCAN near 300 K on 44 crystals that are bonded in three dimensions, it lay typically 13% above single crystals' measured values and 50% above polycrystals', and one in ten was off by a factor of 2."}, "notes": ["The crystal is taken as perfectly ordered, and any mixing of its elements on one kind of site, as in a solid solution, would usually lower the conductivity, and greatly if their masses differ widely.", "The conductivity is a mean over directions, for the perfect lattice as it is at 0 K, whether or not that survives to this temperature.", "The force constants were fitted to the forces in 178 randomly displaced supercells, with Born charges found by perturbation theory with r²SCAN.", "The strongest bonds set the cubic forces' share, which says little of a loosely held atom.", "The carriers' medians are weighted by the heat that each mode carries, and that of the free path needn't be the product of the other two. These medians follow whichever modes still carry the heat, so more scattering can raise them.", "Branches are counted from the lowest at each wavevector.", "The phonons' mesh has 1,350 wavevectors, and a listed mode's share of the heat is that of all its equivalent wavevectors together. The modes nearest Γ also stand for the longer waves that the mesh misses, so their shares, and those of the lowest frequencies, depend on the mesh. The four-phonon rates are sampled at random, so the lifetime and share of a mode that is scattered mostly that way can be far off.", "Tunnelling between branches is in the conductivity, and is left out of the shares of the heat and of the medians.", "The grains' walls are taken to scatter every phonon. The values by axis within one grain have the bulk crystal's tunnelling.", "An element's sites are numbered in the order in which the structure lists them.", "Wavevectors q are in the reciprocal axes of the conventional cell.", "The remaining notes are on the crystal's structure and ground state.", "The gap of an oxide of Zn, Cd, In or tetravalent Sn in r²SCAN is often half the real one."], "caution": "The crystal's structure or ground state is in some doubt; see the notes after the results.", "values": {"conductivity_W_per_m_K": 4.1, "conductivity_by_axis_W_per_m_K": {"a": 3.6, "b": 4.9, "c": 3.8}, "principal_conductivities_W_per_m_K": [3.5, 3.8, 4.9], "isotopically_pure_conductivity_W_per_m_K": 4.2, "conductivity_in_100_nm_grains_W_per_m_K": 2.9, "conductivity_by_axis_within_one_100_nm_grain_W_per_m_K": {"a": 2.4, "b": 3.8, "c": 2.6}, "frequency_below_which_heat_is_carried_in_100_nm_grains_cm-1": {"50%": 53, "90%": 129}, "percent_of_heat_by_the_lowest_three_branches_in_100_nm_grains": 45, "lattice_thermal_diffusivity_mm2_per_s": 2.2, "isochoric_heat_capacity_MJ_per_m3_K": 1.84, "heat_carriers": {"median_free_path_nm": 21, "median_speed_km_per_s": 1.7, "median_lifetime_ps": 14, "percent_of_heat_capacity_that_carries_half_the_heat": 2.5}, "frequency_below_which_heat_is_carried_cm-1": {"50%": 41, "90%": 115}, "percent_of_heat_by_frequency_cm-1": {"0 to 20": 18, "20 to 40": 31, "40 to 60": 19, "60 to 80": 13, "80 to 100": 5, "100 to 120": 4, "120 to 140": 4, "140 to 160": 2, "over 160": 3}, "percent_of_heat_by_branch": {"1": 17, "2": 28, "3": 12, "4": 7, "5": 9, "6": 6, "7 to 24": 21}, "modes_that_carry_the_most_heat": [{"branch": 2, "at": "q = (1/5, 0, −1/9)", "equivalent_wavevectors": 2, "frequency_cm-1": 13, "speed_km_per_s": 3.3, "lifetime_ps": 130, "percent_of_heat": 2.4}, {"branch": 2, "at": "q = (0, 1/15, 0)", "equivalent_wavevectors": 2, "frequency_cm-1": 13, "speed_km_per_s": 2.3, "lifetime_ps": 200, "percent_of_heat": 2.0}, {"branch": 2, "at": "q = (0, 1/15, 1/9)", "equivalent_wavevectors": 4, "frequency_cm-1": 16, "speed_km_per_s": 3.0, "lifetime_ps": 68, "percent_of_heat": 1.9}, {"branch": 2, "at": "q = (1/5, 1/15, 0)", "equivalent_wavevectors": 4, "frequency_cm-1": 17, "speed_km_per_s": 2.6, "lifetime_ps": 82, "percent_of_heat": 1.8}, {"branch": 3, "at": "q = (0, 0, 1/9)", "equivalent_wavevectors": 2, "frequency_cm-1": 21, "speed_km_per_s": 3.9, "lifetime_ps": 57, "percent_of_heat": 1.6}, {"branch": 3, "at": "q = (1/5, 0, 0)", "equivalent_wavevectors": 2, "frequency_cm-1": 24, "speed_km_per_s": 4.1, "lifetime_ps": 53, "percent_of_heat": 1.5}, {"branch": 1, "at": "q = (0, 0, 1/9)", "equivalent_wavevectors": 2, "frequency_cm-1": 10, "speed_km_per_s": 1.8, "lifetime_ps": 210, "percent_of_heat": 1.2}, {"branch": 3, "at": "q = (1/5, 0, −1/9)", "equivalent_wavevectors": 2, "frequency_cm-1": 29, "speed_km_per_s": 4.0, "lifetime_ps": 42, "percent_of_heat": 1.2}], "heat_capacity_weighted_anharmonic_linewidth_percent_of_frequency": 1.6, "cubic_forces_at_classical_thermal_displacements_percent_of_harmonic": 25, "four_phonon_percent_of_heat_carrying_phonons_scattering": 17, "tunnelling_percent_of_conductivity": 3}, "structure": {"cell": {"a": 12.881, "b": 3.899, "c": 6.564, "beta": 102.65}, "sites": [["Cd", "2a", 0, 0, 0], ["Cd", "2a", 0.2127, 0, 0.697], ["Cd", "2a", 0.4479, 0, 0.4121], ["Cd", "2a", 0.7349, 0, 0.1439], ["O", "2a", 0.1714, 0, 0.003], ["O", "2a", 0.9079, 0, 0.2484], ["S", "2a", 0.4148, 0, 0.7768], ["S", "2a", 0.6493, 0, 0.4601]], "relaxed_in": "r²SCAN", "starting_structure": "a calculated one from the Alexandria database"}, "ground_state": {"method": "r²SCAN", "program": "dft", "energy_above_hull_meV_per_atom": 82, "magnetic_order": "none"}, "notes_on_the_results": {"notes": ["The direction of the lowest principal value lies 23° from the normal to b and c.", "The conductivity would be 24% higher without four-phonon scattering, and 4% lower in the relaxation-time approximation.", "Our own correction for the longest sound waves, which phono3py's mesh samples poorly, gives 9% of the conductivity.", "Tunnelling isn't calculated again for the mean values without four-phonon scattering, with one isotope of each element and in grains, but is held at 0.12 W/(m K).", "By the fitted force constants, the lowest optical mode at Γ is 36 cm⁻¹, moving the atoms mostly along c, with 86% of its kinetic energy on Cd (26% on Cd4 and 22% on Cd3) and 11% on S; and the lowest mode of the waves that double the cell, at the zone-boundary point q = (1, 0, 0), is 21 cm⁻¹, with 84% of its kinetic energy on Cd (31% on Cd1 and 24% on Cd2) and 13% on S. Under 40 cm⁻¹ the fit can be off by tens of cm⁻¹, and can hide a weak instability.", "A separate calculation of its harmonic spectrum, by frozen waves, found no imaginary mode at its own wavevectors.", "The remaining notes are on the crystal's structure and ground state.", "Another structure of this formula, one from Alexandria in space group I-42d, lies 10 meV per atom below the crystal."]}, "run_times": {"this_property": ["Drawing of randomly displaced supercells: 2 s on 4 vCPUs (AMD EPYC).", "r²SCAN single point, 84 runs: from 10 s (40 atoms, 9 k-points) to 29 s (40 atoms, 32 k-points) on 16 vCPUs (AMD EPYC), summing to 21 min.", "r²SCAN single point, 98 runs: from 17 s (24 atoms, 12 k-points) to 42 s (40 atoms, 2×2×2 k-mesh) on 4 vCPUs (AMD EPYC), summing to 45 min.", "r²SCAN DFPT permittivity and Born charges with their ground state (8 atoms, 240 k-points, further k-points of its own for the field's response): 1.9 min on 16 vCPUs (AMD EPYC).", "phono3py and FourPhonon, phonon Boltzmann transport with three-phonon scattering and randomly sampled four-phonon processes, after a fit of force constants to given forces (8 atoms, 1,350 three-phonon q-points): 5.1 min on 16 vCPUs (Intel Xeon).", "Together these used 10 vCPU-hours."]}}